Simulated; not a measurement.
{"formula": "CsFeCl4", "space_group": "Pnma", "property": "magnetic ground state among collinear orders", "method": {"name": "r²SCAN+U+rVV10 (U = 2.5 eV on Fe)", "program": "dft", "known_error": "On oxides and halides with a U in our tests, it told rightly whether a magnet has a net moment or is an antiferromagnet in 158 of 184, missed measured ordered moments by 0.3 μB on average, and gave an order to 10 of 11 that really have none. Its competing phases and elements may have used one too. Put on one zero, their energies agreed within 0.13 meV per atom in nine of ten, but about one magnetic run in fifty ended in another state."}, "notes": ["The moments are spins alone, and a site's is that within a sphere whose radius is about 0.4 of its atom's shortest bond.", "A label such as Cl1 counts that element's sites, in the structure's order.", "In our tests on five chlorides and bromides, the gap in r²SCAN with a U was up to 1.5 eV too narrow."], "caution": "Some of these results are doubtful; see the notes after them.", "values": {"magnetic_order": "antiferromagnetic", "kind_of_order_is_decided_in_this_method": true, "net_moment_μB_per_formula_unit": 0.0, "site_moments_μB": {"Fe": [3.9, -3.9], "Cl1": [0.14, -0.14], "Cl2": [0.14, -0.14], "Cl3": [0.14, -0.14]}, "list_of_orders": [{"order": "the ground state's order (spins opposed in all of the Fe–Fe pairs at 5.28 Å and none at 5.92 Å)", "energy_meV_per_magnetic_atom": -6.1}, {"order": "spins opposed in half of the Fe–Fe pairs at 5.28 Å and none at 5.92 Å", "energy_meV_per_magnetic_atom": -6.0}, {"order": "spins opposed in half of the Fe–Fe pairs at 5.28 Å and half at 5.92 Å", "energy_meV_per_magnetic_atom": -5.8}, {"order": "spins opposed in half of the Fe–Fe pairs at 5.28 Å and all at 5.92 Å", "energy_meV_per_magnetic_atom": -5.6}, {"order": "parallel spins", "energy_meV_per_magnetic_atom": 0}]}, "structure": {"cell": {"a": 11.643, "b": 7.02, "c": 9.254}, "sites": [["Cs", "4c", 0.1796, 0.25, 0.173], ["Fe", "4c", 0.0726, 0.25, 0.6926], ["Cl", "4c", 0.2281, 0.25, 0.5567], ["Cl", "4c", 0.4111, 0.25, 0.9311], ["Cl", "8d", 0.0824, -0.0013, 0.8353]], "relaxed_in": "r²SCAN+U+rVV10 (U = 2.5 eV on Fe)", "starting_structure": "a measured one from the Crystallography Open Database"}, "ground_state": {"method": "r²SCAN+U+rVV10", "program": "dft", "energy_above_hull_meV_per_atom": 9}, "notes_on_the_results": {"notes": ["By their coarse meshes of k-points, the list's energies can be several meV off.", "Spins are opposed in all of the Fe–Fe pairs at 5.28 Å and in none at 5.92 Å. The spins form alternating (010) layers, 3.5 Å apart.", "This is the lowest state found from 11 collinear starts. The list's distances and energies, per Fe, are from rougher runs with fewer k-points, on the structure relaxed from parallel spins. With the full k-points, and relaxed only where that promised a gain, this state lies 6.1 meV per Fe below parallel spins. Relaxing this order promised next to no gain, so its structure is the one to which the parallel start relaxed. The list leaves out further states, from −5.5 up."]}}